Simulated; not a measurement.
{"formula": "MgRh2Bi", "space_group": "I4/mmm", "property": "optical response and colour of a metal", "method": {"name": "r²SCAN", "program": "dft", "known_error": "In our tests on 21 metals, its reflectance near 633 nm missed the measured one by 4 percentage points in the median, but by 19 to 28 in copper, TiN and AuAl₂, and in an earlier test by 38 in VN."}, "notes": ["The spectrum is that of independent particles, without local fields or spin–orbit coupling. The free electrons' damping isn't calculated, but taken as 0.1 eV. The transitions between bands are smeared by 0.1 eV, and their lifetimes, which would smooth peaks and dips, are left out.", "A reflectance is a flat surface's at normal incidence, and the colour is that of its mirror reflection in daylight. They and ε are means over polarisations. The film is free-standing and has that mean ε, and the sunlight is AM1.5G. The sphere is far smaller than the wavelength, and a value for a range is a mean over photon energy. The dip is the lowest clear local minimum from 390 to 750 nm, and its place is only rough.", "The lowest plasmon is taken as the first energy at which ε₁ rises through zero with an ε₂ under 2, or under 5 if that zero is sharp. The strongest peak of energy loss can lie far higher."], "structure": {"cell": {"a": 4.33, "c": 7.167}, "sites": [["Mg", "2a", 0, 0, 0], ["Rh", "4d", 0, 0.5, 0.25], ["Bi", "2b", 0, 0, 0.5]], "relaxed_in": "r²SCAN", "starting_structure": "a calculated one from the Alexandria database"}, "values": {"unscreened_plasma_energy_of_free_electrons_eV": 4.62, "least_unscreened_plasma_energy_over_polarisations_eV": 3.01, "polarisation_of_plasmon_and_onset": "along c", "lowest_plasmon_eV": 6.06, "interband_onset_eV": null, "reflectance_percent": {"450 nm": 56, "550 nm": 53, "633 nm": 57, "650 nm": 57}, "permittivity_at_633_nm": {"ε1": -1.6, "ε2": 23}, "dip_in_reflectance": {"wavelength_nm": 510, "reflectance_percent": 50}, "interband_ε2": {"0.5 eV": 23, "0.75 eV": 23, "1 eV": 28, "1.25 eV": 29, "1.5 eV": 22, "2 eV": 22, "3 eV": 11, "5 eV": 9.4}, "plasmonic_quality_−ε1/ε2_at_633_nm": 0.07, "colour_CIELAB": {"L*": 78, "a*": 4, "b*": -1, "C*": 4}, "sunlight_absorbed_by_an_opaque_piece_percent": 43, "daylight_through_a_10_nm_film_percent": 24, "width_of_hyperbolic_range_eV": 0.0, "absorption_of_a_small_sphere_in_water_um2_per_um3": {"400 to 700 nm": 16, "700 to 1350 nm": 4.8}, "mean_interband_ε2_from_800_to_2500_nm": 26}, "ground_state": {"method": "r²SCAN", "program": "dft", "energy_above_hull_meV_per_atom": 79, "magnetic_order": "none"}, "notes_on_the_results": {"notes": ["The free electrons' plasma energy is 4.62 eV (3.0 across c and 6.8 along c). The plasmon is given for light polarised along c, where the crystal conducts best. That polarisation's ε₁ first rises through zero at 1.61 eV, but with an ε₂ of 19 that is too damped to count as a plasmon. The lowest zero that is sharp, or has little loss, is the plasmon at 6.06 eV. By axis, the lowest plasmons are: none under 8 eV (a zero at 0.47 eV is too damped) across c and 6.06 eV (a zero at 1.61 eV is too damped) along c.", "Up to 8 eV, the mean ε₂ of the transitions between bands has local peaks of 31 at 1.1 eV, 9.4 at 5.0 eV and 9.9 at 6.8 eV. For light polarised along c, the ε₂ of the transitions between bands is already over 1 at 0.3 eV, the lowest energy that is looked at, so no onset is given. A clear window, in which it stays under 1 just above the plasmon, is looked for only where the plasmon lies under 5 eV.", "At 633 nm, by axis, ε is 1.9 + 22i across c and −8.5 + 26i along c. Depending on the polarisation, it reflects 53% across c and 65% along c, a contrast of 11 points by the unrounded values.", "Between 0.5 and 5 eV, a small sphere of it in water absorbs with its most prominent peak at 4.48 eV, where its cross-section for each volume is 57 μm² per μm³ and ε is −0.57 + 5.5i for the polarisation that absorbs most. The sphere's plasmon needs ε₁ near −3.5 and a small ε₂.", "From 0.48 eV to 1.60 eV, ε₁ is negative for one polarisation and positive for another, and that is the widest of several such stretches. But to count as hyperbolic it has to be larger in size than ε₂ in both, and no such range is 0.05 eV wide. Within that stretch it comes nearest at 0.80 eV, where ε is 21 + 26i across c and −51 + 31i along c."]}, "run_times": {"this_property": ["r²SCAN single point with independent-particle optics (4 atoms, 864 k-points, 62 bands, k·p interpolation between the k-points): 48 s on 4 vCPUs (AMD EPYC)."]}}